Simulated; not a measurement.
{"formula": "Ba(SCN)2", "space_group": "C2/c", "property": "band gap", "method": {"name": "HSE06, without phonons or spin–orbit coupling, but for the values that name the coupling", "program": "dft"}, "notes": ["HSE06's band edges were sought on its k-mesh, at points where the ground state's bands lie at or near their edges, and where its own levels pointed to a narrower gap. So a place that symmetry doesn't fix is usually taken from those bands, and is only rough.", "Coordinates of k are in the reciprocal axes of the conventional cell."], "structure": {"cell": {"a": 10.443, "b": 6.86, "c": 8.541, "beta": 89.56}, "sites": [["Ba", "4e", 0, 0.1036, 0.25], ["C", "8f", 0.1204, 0.356, 0.6073], ["N", "8f", 0.0626, 0.2223, 0.5578], ["S", "8f", 0.2011, 0.4617, 0.1777]], "relaxed_in": "r²SCAN", "starting_structure": "a calculated one from the Materials Project"}, "values": {"band_gap_eV": 5.12, "gap_type": "indirect, but nearly direct", "valence_top_at": "near k = (0.89, 0, 0.33)", "conduction_bottom_at": "near k = (1, 0, 0.33)", "least_direct_gap_eV": 5.14, "least_direct_gap_at": "near k = (1, 0, 0.33)", "band_gap_with_spin_orbit_eV": 5.12}, "ground_state": {"method": "r²SCAN", "program": "dft", "energy_above_hull_meV_per_atom": 135, "band_gap_eV": 4.36, "magnetic_order": "none"}, "notes_on_the_results": {"notes": ["At their nearest, the two edges' k-points lie 0.07 Å⁻¹ apart.", "Spin–orbit coupling doesn't change the gap in r²SCAN on this structure, and so is taken not to change HSE06's."], "on_the_method": {"known_error": "In our tests on crystals other than halides to which it gave 4 to 6 eV, HSE06 missed 14 measured band gaps by 0.4 eV on average, nearly always too narrow, and 28 edges of absorption by as much, either way."}}, "run_times": {"this_property": ["HSE06 single point with band energies (14 atoms, 18 k-points, bands at 5 k-points): 16 s on 16 vCPUs (AMD EPYC).", "r²SCAN+SOC single point with band energies (14 atoms, 36 k-points, with a search for the band edges over many further k-points): 13 s on 16 vCPUs (AMD EPYC).", "Together these used 7.7 vCPU-minutes.", "Of these, the runs added for a study of the band edges with spin–orbit coupling (methods run: r²SCAN+SOC) used 3.5 vCPU-minutes.", "A calculation may also rest on runs that weren't added for it."]}}